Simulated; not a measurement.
{"material": "amorphous Mo₅₉Ta₂₉Ni₁₂", "family": "amorphous metals", "design": {"base": "Mo", "second": "Ta", "second_percent": 29, "third": "Ni", "third_percent": 12, "fourth": null, "fourth_percent": 0}, "nominal_atomic_percent": {"Mo": 59.0, "Ni": 12.0, "Ta": 29.0}, "method": "The learned potential PET-MAD-S 1.6 cooled 6 melts of about 100 atoms (starting temperature 2200 to 2600 K) at 18 to 21 K/ps, with its pressure corrected to DFT's, to 45% of their starting temperature, and then to 300 K in a few ps. r²SCAN then relaxed each glass's atoms and volume at 0 K. So fast a quench leaves more disorder than a real glass has, and the composition may really crystallise or unmix. VASP then calculated the cells in r²SCAN at one k-point, without spin. A cell counts as relaxed if no force is over 0.15 eV/Å. For the moduli, our DFT code relaxed the atoms of each cell further, to a tolerance of 0.01 eV/Å, in r²SCAN at one k-point, at VASP's volume and with spin treated as in VASP. In the cells that gave moduli, atoms moved by up to 0.33 Å, so some of the moduli are of a slightly different structure from the other values'. Our DFT code then relaxed the atoms again under each of six strains, at ±1%. A cell gives no moduli if an atom then moves by over 0.15 Å. The cells that stay elastic may be stiffer than the others. A standard error from two or three cells can be far too small. One k-point is coarse for a metal, so a finer mesh could move the moduli either way. The moduli are Voigt's averages, an upper bound. Neighbours are counted within the mean of their solid-angle shells, and their means are over the atoms. The mean bond length is over all those pairs. The check against measurements used each kind of bond's median instead, and not this mean. The formation energy is from the elements' crystals and molecules, whose runs had their own cutoff and k-meshes, with no correction.", "check_against_measurements": {"summary": "Against measurements on amorphous metals, this method's mean error, and its root-mean-square error in a change, were: density 3% high and 9% (31 cases); Young's modulus 9% low and 17% (58 cases, and 2 with no value). Over amorphous materials of all sorts, they were 1% high and 2% for 50 bond lengths, and 1% high and 13% for 53 coordination numbers. No formation energy or thermal conductivity was compared. Magnetisations were compared almost only for alloys rich in Fe, Co and Ni. The spins start parallel, so a dilute alloy can keep a moment here and really be no ferromagnet, as Co₄₅Y₅₅ did, with 0.12 T. Moduli for which DFT relaxed the atoms under strain, as here, weren't compared with measurements. In those that were, a learned potential proposed how the atoms shift, which relaxes them less fully, and so gives stiffer values. So this record's method is probably further below measured moduli, on average, than that comparison shows.", "properties": {"density": {"bar": "missed, with an error in a change of 9%, against a bar of 5.5% and 80% for predicting no change", "least_change_taken_as_resolved": "10%"}, "Young's modulus": {"bar": "unchecked", "least_change_taken_as_resolved": "22%"}}}, "density_g_per_cm3": {"mean": 11.979, "standard_error": 0.012, "cells": 6}, "youngs_modulus_gpa": {"mean": 130.763, "standard_error": 10.256, "cells": 3}, "mean_coordination": {"mean": 12.78, "standard_error": 0.042, "cells": 6}, "mean_bond_length_angstrom": {"mean": 2.893, "standard_error": 0.002, "cells": 6}, "formation_energy_ev_per_atom": {"mean": 0.182, "standard_error": 0.004, "cells": 6}, "reuss_lower_bound_on_youngs_modulus_gpa": 120.171, "neighbours": {"Mo": {"Mo": {"number": 7.395, "median_distance_angstrom": 2.87}, "Ni": {"number": 1.268, "median_distance_angstrom": 2.692}, "Ta": {"number": 4.071, "median_distance_angstrom": 2.945}}, "Ni": {"Mo": {"number": 6.236, "median_distance_angstrom": 2.692}, "Ni": {"number": 1.222, "median_distance_angstrom": 2.559}, "Ta": {"number": 3.792, "median_distance_angstrom": 2.715}}, "Ta": {"Mo": {"number": 8.282, "median_distance_angstrom": 2.945}, "Ni": {"number": 1.569, "median_distance_angstrom": 2.715}, "Ta": {"number": 3.655, "median_distance_angstrom": 3.031}}}, "notes_on_the_results": {"remarks": ["Cell 3 gave no elastic constants. An atom moved by over 0.15 Å under a strain of 1%, which doesn't count as elastic.", "Cell 5 gave no elastic constants. An atom moved by over 0.15 Å under a strain of 1%, which doesn't count as elastic.", "Cell 6 gave no elastic constants. An atom moved by over 0.15 Å under a strain of 1%, which doesn't count as elastic."]}, "run_times": ["melt and quench on the learned potential PET-MAD-S 1.6, 6 runs (98 to 102 atoms): 4,236 to 5,233 s each on 4 vCPUs (Intel Xeon).", "tight r²SCAN relaxation in our DFT code, 6 runs (98 to 102 atoms): 61 to 140 s each on 16 vCPUs (AMD EPYC, Intel Xeon).", "r²SCAN relaxations in our DFT code at a strain of each sign, 24 runs (98 to 102 atoms): 102 to 384 s each on 16 vCPUs (AMD EPYC, Intel Xeon)."]}